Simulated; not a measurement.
{"formula": "Ti2GaAl6", "space_group": "C2/m", "property": "Bader charges", "method": {"name": "r²SCAN, with Bader's analysis of the density", "program": "our DFT code", "known_error": "In our tests on over 100 crystals, our DFT code's and VASP's mean charges of an element differed by 0.01 e in the median, and by about 0.3 e at most, in perchlorates, where our DFT code's match a calculation with all the electrons."}, "notes": ["A Bader charge is not an oxidation state: in a salt it's usually smaller, and in an alloy it also counts how the atoms share the space.", "Our own script averages the atoms' charges, and gives any maximum of the density on a bond between two like atoms of a non-metal or metalloid to those atoms.", "Electrons between the atoms, as in an electride, count as an atom's unless the density has a maximum there."], "values": {"mean_charges_e": {"Ti": 0.95, "Ga": -1.01, "Al": -0.15}, "mean_basin_volumes_Å3": {"Ti": 12.0, "Ga": 19.4, "Al": 16.5}}, "structure": {"cell": {"a": 12.631, "b": 3.871, "c": 6.226, "beta": 110.47}, "sites": [["Ti", "4i", 0.4459, 0, 0.6863], ["Ga", "2a", 0, 0, 0], ["Al", "4i", 0.104, 0, 0.6564], ["Al", "4i", 0.2223, 0, 0.3491], ["Al", "4i", 0.3303, 0, 0.9976]], "relaxed_in": "r²SCAN", "starting_structure": "a calculated one from the Alexandria database"}, "ground_state": {"method": "r²SCAN", "program": "our DFT code", "energy_above_hull_meV_per_atom": 94, "magnetic_order": "none"}, "run_times": {"this_property": ["Our DFT code, r²SCAN single point with Bader charges (9 atoms, 640 k-points): 14 s on 16 vCPUs (AMD EPYC)."]}}